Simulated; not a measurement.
{"formula": "LaCu6Ga4", "space_group": "P-6m2", "property": "orbital make-up of the electronic states", "method": {"name": "r²SCAN, with Löwdin's projections of the states", "program": "our DFT code", "known_error": "In our tests on 61 crystals, our DFT code and VASP agreed within 0.05 eV on a centre and 1 point on a share nine times in ten, but another choice of orbitals often changes a share by 10 to 60% of itself, and typically moves a centre by 0.1 eV, or by 0.3 for an early metal's d and 0.7 for a metal's p."}, "notes": ["Our DFT code projects the states on free atoms' orbitals, made orthogonal by Löwdin's method, and our own script averages over energy, so counts and shares are approximate.", "A shell's centre is the mean energy of the middle 80% of its filled states, over all its element's atoms, and its marks are the means around their 10% and 90% points. Its count includes its share of the bonds, so a formally empty shell has one too.", "Energies are from the Fermi level, and states are counted down to −12 eV, or −17 for La 5d, Ga 4s and Ga 4p. A shell may have gaps between its marks, so its centre is a mean and needn't be a level. Weight in a distant band can pull a mark far out, and the centre too.", "Densities of states are of both spins, and are converged to about 5%, except beside narrow peaks and in dips. Those at the Fermi level are averaged over about 0.1 eV, so beside a steep edge they take in its tail.", "The rest of the states lies in shells that aren't named, such as most elements' outer s, or in no orbital, as between the atoms. Most metals' empty p shells aren't projected on, so their neighbours' counts and shares take in part of that weight.", "The d shell of La is wide enough to take in part of the neighbours' states, so its weight in the filled states and at the Fermi level can be too high.", "The f shell of La is empty in the free atom, so its count is mixed in from other states, and its weight in the filled states and at the Fermi level depends much on the projection."], "structure": {"cell": {"a": 6.893, "c": 4.079}, "sites": [["La", "1a", 0, 0, 0], ["Cu", "3j", 0.5405, 0.4595, 0], ["Cu", "3k", 0.2112, 0.7888, 0.5], ["Ga", "1c", "1/3", "2/3", 0], ["Ga", "3k", 0.8005, 0.1995, 0.5]], "relaxed_in": "r²SCAN", "starting_structure": "a calculated one from the Alexandria database"}, "values": {"filled_shells": {"La 5d": {"electrons_per_atom": 2.5, "centre_eV": -2.32, "lower_mark_eV": -6.7, "upper_mark_eV": -0.3}, "La 4f": {"electrons_per_atom": 0.1, "centre_eV": -1.96, "lower_mark_eV": -4.9, "upper_mark_eV": -0.2}, "Cu 3d": {"electrons_per_atom": 9.7, "centre_eV": -3.26, "lower_mark_eV": -4.3, "upper_mark_eV": -2.4}, "Ga 4s": {"electrons_per_atom": 1.3, "centre_eV": -6.66, "lower_mark_eV": -9.6, "upper_mark_eV": -1.8}, "Ga 4p": {"electrons_per_atom": 2.6, "centre_eV": -3.28, "lower_mark_eV": -7.5, "upper_mark_eV": -0.5}}, "states_at_the_fermi_level_per_eV_per_atom": 0.35, "mean_states_per_eV_per_atom_in_ranges_from_the_fermi_level": {"−1.5 to 0 eV": 0.44, "−0.3 to 0 eV": 0.37, "0 to 0.3 eV": 0.32, "0 to 1.5 eV": 0.28}, "shares_at_the_fermi_level_percent": {"Ga 4p": 41, "La 5d": 23, "Cu 3d": 17, "Ga 4s": 4, "La 4f": 2, "the rest": 12}, "states_at_the_fermi_level_per_eV_per_atom_of_its_element": {"La 5d": 0.88, "La 4f": 0.07, "Cu 3d": 0.11, "Ga 4s": 0.041, "Ga 4p": 0.39}}, "ground_state": {"method": "r²SCAN", "program": "our DFT code", "energy_above_hull_meV_per_atom": 73, "magnetic_order": "none"}, "notes_on_the_results": {"notes": ["Within 1.5 eV of the Fermi level the density of states, per eV and atom and averaged over about 0.1 eV, is highest (0.51) at the lower end of that range. Within 1.5 eV of the Fermi level it is lowest (0.20) at +0.75 eV."]}, "run_times": {"this_property": ["Our DFT code, r²SCAN single point with density of states (11 atoms, 324 k-points, 1,936-point k-mesh for the density of states): 46 s on 16 vCPUs (Intel Xeon)."]}}